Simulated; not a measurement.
{"material": "amorphous SiO₂/largely crystalline HfO₂ with an oxide layer of 75% Gd and 25% B", "family": "dipole layers between amorphous silica and largely crystalline hafnia", "design": {"dopant": "B", "codopant": "Gd", "share": 75}, "added_cations_1e14_per_cm2": {"B": 1.81, "Gd": 5.44}, "method": "Learned potentials made this structure. NEP89 quenched the two films, and PET-MAD relaxed them, and then, with every mass set to 25 u, melted the middle of the stack at 5000 K, held it at 3200 K for 4.5 ps, cooled it to 1400 K in 9 ps and then to 100 K, and relaxed it. r²SCAN in VASP at 420 eV (PAW, Γ point, dipole correction) then relaxed it for up to 12 steps, towards 0.12 eV/Å. Atoms tagged 0 stayed where the potentials put them, and those tagged 2 moved as one body. A threshold shift is the vacuum step of a blank, which is the same stack with a layer of HfO₂, less this stack's. The learned potential is poor for open 4f shells, so it melted Y in place of Gd, and only the DFT relaxation tells the two apart. There Gd is trivalent, with its 4f electrons held in the core, so their levels are left out of the gap. Our DFT code has no PAW file of Eu, Gd or Yb with 4f in the core, so VASP calculated these cells. The undoped ones are our DFT code's.", "check_against_measurements": "This method missed its check: for six elements, differences between mean shifts were 0.32 V off, where 0.25 was allowed and predicting no change gives 0.44. That supports a large change's direction, and not its size. The other quantities are unchecked. No measured shift was compared for B. Measured with Gd alone, in other stacks: about −0.35 V from a cap of unknown dose, though +0.11 V without the gate's silicon overlayer (Caraveo-Frescas et al., Applied Physics Letters, 2012).", "limits": "There is no silicon channel, gate metal or fixed charge, and the layer was put at the interface by hand. The potentials have no explicit long-range electrostatics. PET-MAD's energies favour large dipoles more than r²SCAN's do, so it probably exaggerates differences between layers. The slab's free faces can set its gap. The melt's height is fixed by an assumed volume for each oxide, which the added thickness mostly repeats.", "note": "This is one small glass. Its step scatters from glass to glass by 0.6 to 1.2 V, depending on the layer, so only the mean of many is a prediction. A state's shares are of its weight inside VASP's PAW spheres, and another division would give other shares.", "zero_of_the_shifts": "The blank only adds HfO₂ to HfO₂, which should shift nothing, yet its vacuum step lies 0.26 ± 0.05 V from that of the stack with no layer, for an unknown cause. So the zero of these shifts is unsure by about that much, and those from the blank were mostly more negative than the measured ones.", "threshold_shift_of_all_cells_V": {"mean": -0.361, "standard_error": 0.087, "cells": 128, "mean_from_the_stack_with_no_layer": -0.096}, "r2SCAN": {"vacuum_step_hafnia_less_silica_eV": -1.222, "slab_gap_eV": 4.034, "highest_filled_state_shares": {"O": 0.92, "Si": 0.0, "Hf": 0.08, "Gd": 0.0, "B": 0.0}, "lowest_empty_state_shares": {"O": 0.21, "Si": 0.02, "Hf": 0.14, "Gd": 0.63, "B": 0.0}, "threshold_shift_V": 0.254, "largest_force_left_eV_per_angstrom": 0.159, "dopants": {"B": {"effective_coordination_number": 2.92, "oxygen_bond_angstrom": 1.369, "share_of_its_oxygens_on_Si": 0.5, "share_of_its_oxygens_on_Hf": 0.17}, "Gd": {"effective_coordination_number": 4.8, "oxygen_bond_angstrom": 2.25, "share_of_its_oxygens_on_Si": 0.56, "share_of_its_oxygens_on_Hf": 0.52}}, "Si_O_Si_bridges": 40, "oxygens_on_one_Si": 16, "O_O_bonds": 0}, "structure_from_the_learned_potentials": {"cell_angstrom": [10.5, 10.5, 29.0], "elements": "O O O Si O O Si O O Si Si Si O O Si Si O Si O Si O Si Si Si O O Si O Si O O O Si Si O O Si O O Si O O Si O O O O O O O O O O Si O Si Si O O Si O O O O O O O O Si O O O O Hf Hf O O O O O O O O Hf Hf O O Hf O O O Hf O O O O Hf Hf O O O O Hf O Hf O O O Hf O Hf Hf O O O O O Hf Hf Hf O O O Hf Hf O O Hf O Hf O O O Hf O Hf O O O O Hf O Hf O O Gd O O O O O B Gd O B O Gd Gd O Gd O O Gd O", "tags": "01101111001111000100001000001101110101111011110100001100111001111000101021211221222121121211111111222211122221221211122112212211122222112112221111111111111111111111", "positions_angstrom": [[9.99, 1.163, 5.248], [7.004, 0.9, 10.912], [3.702, 6.14, 15.919], [6.334, 0.602, 7.038], [10.431, 8.348, 9.197], [8.806, 8.406, 13.282], [9.879, 4.964, 13.413], [6.638, 7.4, 14.667], [8.33, 4.993, 7.741], [7.31, 4.896, 9.005], [0.464, 1.827, 9.186], [4.182, 8.731, 9.629], [7.123, 8.829, 10.426], [9.5, 4.35, 11.984], [10.016, 8.405, 7.629], [2.273, 7.023, 6.858], [2.165, 5.665, 5.96], [6.43, 7.402, 10.716], [5.89, 4.426, 8.324], [10.462, 2.546, 6.037], [2.137, 4.033, 8.029], [7.879, 7.685, 5.815], [2.763, 3.073, 11.058], [8.198, 4.75, 6.124], [9.816, 9.944, 7.128], [5.176, 10.099, 6.486], [4.969, 8.501, 6.708], [7.59, 0.715, 6.02], [8.792, 3.159, 11.135], [7.027, 6.321, 9.708], [8.616, 7.689, 7.252], [3.764, 2.242, 11.965], [1.796, 5.46, 11.996], [7.786, 7.232, 13.461], [2.608, 6.528, 8.383], [7.739, 3.858, 10.135], [9.007, 10.452, 5.803], [1.819, 2.358, 9.941], [3.477, 4.3, 10.172], [6.5, 10.257, 9.933], [0.933, 9.232, 11.517], [3.49, 7.952, 6.264], [3.86, 4.635, 16.595], [6.738, 6.889, 12.255], [9.781, 2.312, 10.196], [0.086, 8.178, 15.802], [8.546, 9.016, 5.051], [0.57, 6.067, 12.986], [6.987, 0.029, 8.403], [0.841, 7.789, 6.907], [8.214, 6.169, 5.281], [1.482, 3.083, 5.676], [4.796, 7.646, 10.731], [1.783, 0.269, 15.772], [6.249, 7.796, 5.97], [5.566, 3.624, 6.925], [2.425, 5.143, 9.225], [3.191, 0.798, 15.166], [0.692, 0.245, 9.27], [2.477, 4.132, 6.445], [10.492, 2.224, 7.62], [8.044, 2.366, 12.332], [4.872, 10.161, 9.988], [2.6, 8.923, 9.536], [1.785, 3.84, 12.168], [5.664, 2.043, 7.238], [4.088, 3.887, 6.297], [4.992, 8.235, 8.297], [1.039, 9.314, 9.937], [6.736, 4.058, 5.877], [1.407, 5.696, 10.41], [9.41, 3.754, 5.694], [3.549, 0.37, 21.935], [8.687, 0.402, 19.733], [2.136, 5.627, 22.42], [8.156, 1.01, 17.797], [4.773, 8.968, 20.186], [8.757, 2.128, 23.9], [8.759, 9.124, 23.901], [2.351, 5.539, 20.301], [1.021, 0.377, 22.135], [6.272, 3.878, 22.135], [0.7, 9.128, 23.947], [6.351, 5.527, 18.584], [10.053, 0.376, 23.527], [10.064, 5.488, 20.178], [7.688, 3.828, 18.296], [2.138, 9.127, 22.42], [5.393, 9.008, 15.764], [8.758, 5.628, 23.902], [0.919, 5.781, 16.554], [9.147, 3.654, 19.752], [7.626, 2.091, 20.245], [2.237, 9.772, 20.124], [4.88, 5.354, 20.002], [5.241, 7.11, 18.221], [3.954, 7.238, 19.7], [6.465, 2.159, 18.03], [8.801, 7.371, 21.942], [3.507, 9.124, 23.893], [8.801, 0.372, 21.944], [0.699, 2.128, 23.948], [2.009, 7.526, 16.326], [2.829, 4.349, 17.907], [1.024, 5.707, 18.755], [6.273, 0.379, 22.134], [3.548, 3.874, 21.937], [1.02, 3.877, 22.132], [4.801, 7.377, 23.522], [2.483, 7.233, 18.305], [7.389, 9.128, 22.428], [2.136, 2.128, 22.42], [7.978, 9.049, 20.22], [5.947, 2.127, 23.948], [0.05, 3.948, 18.207], [1.007, 1.279, 16.865], [10.208, 1.836, 19.859], [4.8, 0.376, 23.52], [10.053, 3.876, 23.526], [1.326, 0.705, 19.078], [3.231, 0.781, 18.225], [1.022, 7.376, 22.134], [6.274, 7.378, 22.137], [3.601, 3.785, 19.854], [4.801, 3.876, 23.521], [5.948, 5.626, 23.949], [7.525, 5.65, 20.312], [4.53, 0.041, 16.793], [5.701, 0.213, 18.423], [7.388, 2.128, 22.427], [3.506, 2.125, 23.89], [3.508, 5.628, 23.892], [0.701, 5.626, 23.946], [10.053, 7.376, 23.526], [7.876, 6.699, 18.018], [8.82, 7.182, 19.79], [3.55, 7.372, 21.935], [10.284, 7.271, 18.404], [2.499, 8.057, 14.42], [8.798, 3.875, 21.944], [7.388, 5.628, 22.429], [5.947, 9.129, 23.948], [4.22, 0.294, 19.946], [2.389, 2.138, 20.283], [5.035, 2.447, 19.517], [4.46, 2.134, 13.981], [10.258, 4.034, 14.645], [8.637, 5.916, 14.02], [5.341, 4.299, 17.198], [6.177, 1.197, 13.183], [7.824, 8.798, 16.161], [7.022, 1.441, 12.183], [9.292, 6.622, 16.419], [0.567, 10.492, 14.755], [6.636, 8.474, 15.624], [2.376, 9.528, 16.676], [0.494, 8.607, 13.448], [9.476, 10.159, 16.558], [5.547, 1.656, 16.253], [1.065, 3.537, 16.264], [10.2, 10.038, 18.623], [3.166, 6.067, 12.542], [4.286, 7.088, 13.948], [3.298, 3.621, 15.456]]}, "structure_after_r2SCAN": {"cell_angstrom": [10.5, 10.5, 29.0], "elements": "O O O Si O O Si O O Si Si Si O O Si Si O Si O Si O Si Si Si O O Si O Si O O O Si Si O O Si O O Si O O Si O O O O O O O O O O Si O Si Si O O Si O O O O O O O O Si O O O O Hf Hf O O O O O O O O Hf Hf O O Hf O O O Hf O O O O Hf Hf O O O O Hf O Hf O O O Hf O Hf Hf O O O O O Hf Hf Hf O O O Hf Hf O O Hf O Hf O O O Hf O Hf O O O O Hf O Hf O O Gd O O O O O B Gd O B O Gd Gd O Gd O O Gd O", "tags": "01101111001111000100001000001101110101111011110100001100111001111000101021211221222121121211111111222211122221221211122112212211122222112112221111111111111111111111", "positions_angstrom": [[9.99, 1.163, 5.248], [7.008, 0.886, 10.918], [3.577, 6.169, 15.75], [6.334, 0.602, 7.038], [10.422, 8.366, 9.197], [8.678, 8.34, 13.246], [9.823, 4.895, 13.269], [6.631, 7.253, 14.7], [8.33, 4.993, 7.741], [7.31, 4.896, 9.005], [0.454, 1.813, 9.158], [4.17, 8.747, 9.605], [7.085, 8.816, 10.43], [9.546, 4.312, 11.806], [10.016, 8.405, 7.629], [2.273, 7.023, 6.858], [2.165, 5.665, 5.96], [6.372, 7.394, 10.689], [5.89, 4.426, 8.324], [10.462, 2.546, 6.037], [2.137, 4.033, 8.029], [7.879, 7.685, 5.815], [2.78, 3.062, 11.004], [8.198, 4.75, 6.124], [9.816, 9.944, 7.128], [5.176, 10.099, 6.486], [4.969, 8.501, 6.708], [7.59, 0.715, 6.02], [8.778, 3.096, 11.064], [7.025, 6.31, 9.721], [8.616, 7.689, 7.252], [3.804, 2.173, 11.817], [1.774, 5.434, 11.963], [7.684, 7.142, 13.406], [2.608, 6.528, 8.383], [7.713, 3.804, 10.086], [9.007, 10.452, 5.803], [1.76, 2.403, 9.931], [3.486, 4.311, 10.143], [6.496, 10.258, 9.932], [0.996, 9.338, 11.439], [3.49, 7.952, 6.264], [3.764, 4.665, 16.4], [6.586, 6.874, 12.238], [9.724, 2.181, 10.154], [-0.016, 8.221, 15.666], [8.546, 9.016, 5.051], [0.522, 6.012, 12.93], [6.987, 0.029, 8.403], [0.841, 7.789, 6.907], [8.214, 6.169, 5.281], [1.482, 3.083, 5.676], [4.744, 7.647, 10.702], [1.705, 0.239, 15.59], [6.249, 7.796, 5.97], [5.566, 3.624, 6.925], [2.414, 5.141, 9.214], [3.106, 0.801, 15.007], [0.778, 0.254, 9.16], [2.477, 4.132, 6.445], [10.492, 2.224, 7.62], [8.052, 2.366, 12.315], [4.865, 10.168, 9.982], [2.602, 8.922, 9.438], [1.857, 3.82, 12.17], [5.664, 2.043, 7.238], [4.088, 3.887, 6.297], [4.992, 8.235, 8.297], [1.068, 9.344, 9.864], [6.736, 4.058, 5.877], [1.361, 5.643, 10.379], [9.41, 3.754, 5.694], [3.381, 0.318, 21.693], [8.538, 0.356, 19.504], [1.968, 5.574, 22.178], [8.019, 1.028, 17.603], [4.586, 8.925, 19.947], [8.589, 2.076, 23.657], [8.591, 9.072, 23.659], [2.173, 5.488, 20.077], [0.853, 0.325, 21.892], [6.104, 3.826, 21.893], [0.531, 9.076, 23.704], [6.195, 5.507, 18.389], [9.885, 0.324, 23.285], [9.875, 5.444, 19.943], [7.553, 3.811, 18.118], [1.969, 9.074, 22.178], [5.285, 8.982, 15.526], [8.59, 5.576, 23.66], [0.749, 5.772, 16.361], [9.025, 3.601, 19.541], [7.463, 2.037, 20.014], [2.062, 9.726, 19.907], [4.705, 5.309, 19.774], [5.064, 7.068, 18.013], [3.783, 7.191, 19.483], [6.339, 2.154, 17.88], [8.632, 7.319, 21.7], [3.339, 9.072, 23.651], [8.633, 0.32, 21.702], [0.531, 2.075, 23.706], [1.866, 7.505, 16.153], [2.723, 4.353, 17.69], [0.842, 5.69, 18.55], [6.105, 0.327, 21.892], [3.38, 3.822, 21.695], [0.852, 3.824, 21.89], [4.633, 7.324, 23.28], [2.303, 7.206, 18.114], [7.221, 9.076, 22.185], [1.967, 2.076, 22.177], [7.821, 9.013, 19.999], [5.779, 2.075, 23.706], [-0.034, 3.881, 18.041], [0.907, 1.226, 16.694], [10.053, 1.782, 19.667], [4.632, 0.324, 23.278], [9.885, 3.824, 23.284], [1.178, 0.661, 18.872], [3.108, 0.725, 18.031], [0.854, 7.324, 21.892], [6.106, 7.326, 21.894], [3.434, 3.753, 19.635], [4.633, 3.824, 23.279], [5.779, 5.574, 23.707], [7.335, 5.644, 20.105], [4.438, 0.009, 16.634], [5.583, 0.189, 18.252], [7.219, 2.076, 22.184], [3.338, 2.073, 23.648], [3.34, 5.576, 23.649], [0.532, 5.573, 23.704], [9.885, 7.324, 23.284], [7.694, 6.688, 17.828], [8.642, 7.15, 19.577], [3.382, 7.32, 21.693], [10.112, 7.259, 18.222], [2.383, 8.075, 14.275], [8.63, 3.823, 21.702], [7.22, 5.575, 22.186], [5.779, 9.077, 23.706], [4.074, 0.256, 19.741], [2.233, 2.094, 20.051], [4.866, 2.43, 19.306], [4.422, 2.147, 13.885], [10.156, 3.915, 14.464], [8.539, 5.796, 13.832], [5.25, 4.309, 16.962], [6.22, 1.163, 13.21], [7.686, 8.835, 16.08], [7.037, 1.421, 12.194], [9.11, 6.674, 16.222], [0.504, 10.507, 14.545], [6.538, 8.439, 15.527], [2.31, 9.497, 16.478], [0.393, 8.596, 13.297], [9.349, 10.243, 16.307], [5.417, 1.637, 16.117], [1.003, 3.494, 16.076], [10.046, 10.022, 18.395], [3.128, 6.106, 12.443], [4.248, 7.198, 13.828], [3.221, 3.655, 15.249]]}, "run_times": ["melt and quench of 2 cells with the learned potential PET-MAD, 64 runs (164 atoms): 2,567 to 9,556 s each on 4 vCPUs (AMD EPYC, Intel Xeon).", "r²SCAN relaxation in VASP, 128 runs (164 atoms): 756 to 5,720 s each on 16 vCPUs (AMD EPYC, Intel Xeon).", "HSE06 single point in VASP, 4 runs (164 atoms): 1,456 to 2,248 s each on 16 vCPUs (AMD EPYC, Intel Xeon)."]}